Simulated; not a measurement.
{"property": "hyperfine couplings of a paramagnetic defect, as ESR and ENDOR would see them", "host": "hexagonal La₂O₃", "formula": "La2O3", "defect": "Y on a site of La next to Zr on a site of La", "symbol": "Y_La–Zr_La", "charge": 0, "spin_S": "1/2", "method": "Every coupling is calculated by DFT, and not measured, in the plane-wave PAW program VASP 6.6.1 (a patched build), with the tensors as in Szász, Hornos, Marsman and Gali (Phys. Rev. B 88, 075202). Each is under its method's name: the screened hybrid HSE06; DD-PBE0, an unscreened hybrid with a share of 1/ε∞ = 0.225 of exact exchange (with ε∞ from r²SCAN in our DFT code); the meta-GGA r²SCAN; or the GGA PBEsol. With less exact exchange a trapped carrier tends to spread further. The cell has 120 sites, on r²SCAN's lattice from our DFT code, with the Γ point alone, a cutoff of 400 eV and the PAW files La_GW, O, Y_sv and Zr_sv_GW. The starting structure and the spin came from an earlier search over sites, shapes and spins, in r²SCAN and HSE06 in our DFT code. HSE06 relaxed it at that spin, aiming at forces under 0.05 eV/Å. Each method was then made self-consistent at that one structure and spin, from HSE06's orbitals. The contact term includes VASP's perturbative term for the core's polarisation at O, which VASP finds with a GGA's potential in every method. It leaves out the frozen core's polarisation at La, Y and Zr. No quadrupole coupling is given for La, as the field gradient there depends too much on the PAW file or on spin–orbit coupling. The calculation is scalar-relativistic, with no spin–orbit coupling, and so has no g shift and no orbital term. It has no vibrations either. Nuclear spins, moments and abundances are from EasySpin's table, after Stone (IAEA INDC(NDS)-0658 and 0650).", "lab_check": "For nuclei other than transition-metal guests' own, the method passed its check against 73 measured couplings of 45 centres: HSE06's median error in a coupling's size was 7%, with 65 within 30%. DD-PBE0's was 7%, r²SCAN's 10% and PBEsol's 19%. HSE06's median error in 16 measured quadrupole couplings' sizes was 8%, and 58 of 71 centres had the point group of their source's model. Signs weren't checked, and many of the measured values were read from abstracts or from others' tables. Another 8 measured centres have no finished calculation.", "known_error": "In tests in HSE06 on a few centres, the largest coupling of the atom with the most spin changed by up to 7% in a cell twice as large (5 centres, in SiC, AlN, Si₃N₄ and HfO₂), by up to 3% with a higher cutoff and finer grids (9 centres), and by under 1% when relaxed further (10). In the first two of those tests, weaker couplings changed by up to 11% and 6%. All of those were at the Γ point. For five more centres in smaller cells of InGaZnO₄, In₂O₃ and ZnO, three of them at a mean-value point, the higher cutoff and finer grids changed none by over 4%. In narrower gaps the spin reaches further, and the errors are larger: for Se⁺ in Si, in PBEsol, 512 sites on a mesh changed the nearest Si's coupling by about 20%, and a weaker one by over a factor of two. Each PAW file was tested on a few small radicals or free ions, against all-electron X2C in PySCF in the same functional, with the coupling's operator by our own code. Each isotope below has VASP's error in a for the worst test with s-like spin, and for the worst with pure p or d spin, whose a comes from polarisation alone, where there was such a test. Those errors are percentages of the all-electron HSE06 value, and a positive one lies on the side away from zero. With p or d spin, much of r²SCAN's and PBEsol's difference from HSE06 in a is this error in the core's treatment, so b and the atoms' spins compare the functionals more fairly. The field gradients weren't tested in that way. Quadrupole couplings of B, Zn, Ga, Ge and In may be somewhat off. Searching 61 defects again, with three times the random moves, found a lower state at 7 of their 183 stable charges (4%).", "definitions": "Couplings are for H = S·A·I, with the state's whole spin S, and include the sign of the isotope's magnetic moment. The isotropic part a is the contact term. The axial part b is half of the dipolar principal value of largest size, so an axial tensor has a + 2b along its axis and a − b across it. At g = 2, 28.0 MHz splits a line by 1 mT. Vzz is the electric field gradient's principal value of largest size, and η is |Vxx − Vyy|/|Vzz|. In the methods other than HSE06, b and Vzz are from the principal values whose axes lie nearest to HSE06's. An atom's spin is the net spin, in electrons, of all the space that is nearer to it than to any other atom, so a vacancy's is shared among its neighbours. The parts by angular momentum are those within its PAW sphere, which misses much of a diffuse orbital and can take in some of a neighbour's. Places are in Å from the defect's middle. They and the axes are in the Cartesian frame of the primitive cell below. A small v is a vacancy.", "notes": ["In the search this charge was never the lowest, at any Fermi level in the gap, so it would be seen only out of equilibrium, as after light or irradiation.", "A small a of Zr is rough, and wasn't used in finding the point group. The couplings were calculated with VASP's fine grid doubled. "], "structure_in_HSE06": {"in_words": "One Y lies on a 7-fold site of La, with 6 O at 2.25 to 2.41 Å. One Zr lies 0.38 Å from a 7-fold site of La, with 5 O at 2.06 to 2.13 Å. Those two atoms are 3.95 Å apart. Of the host's other atoms, these have drawn together: O–La from 3.68 to 2.94 Å.", "atoms_as_element_x_y_z_spin": ["Y 0.00 1.26 1.52 0.00", "Zr 0.00 -1.26 -1.52 0.18", "O 0.00 0.78 -1.87 0.01", "O -1.91 -1.94 -1.13 0.06", "O 1.91 -1.94 -1.13 0.06", "O 0.00 -0.77 0.54 0.07", "O 0.00 -2.77 -3.02 0.02", "O -1.75 2.27 0.53 0.00", "O 1.75 2.27 0.53 0.00", "O 1.74 0.22 2.81 0.00", "O -1.74 0.22 2.81 0.00", "O 0.00 3.30 2.80 0.00", "O -2.39 0.13 -3.44 0.00", "O 2.39 0.13 -3.44 0.00", "La -1.89 -2.10 1.30 0.07", "La 1.89 -2.10 1.30 0.07", "La 1.95 -4.30 -1.74 0.06", "La -1.95 -4.30 -1.74 0.06", "O 0.00 1.25 5.15 0.00", "La 0.00 -0.98 4.38 0.00", "La 1.92 2.43 4.41 0.00", "La -1.92 2.43 4.41 0.00"]}, "spin_on_all_atoms_by_element": {"HSE06": {"La": 0.35, "O": 0.47, "Y": 0.0, "Zr": 0.18}, "DD-PBE0": {"La": 0.36, "O": 0.47, "Y": 0.0, "Zr": 0.17}, "r²SCAN": {"La": 0.38, "O": 0.45, "Y": 0.0, "Zr": 0.16}, "PBEsol": {"La": 0.41, "O": 0.43, "Y": 0.01, "Zr": 0.15}}, "isotopes": {"⁹¹Zr": {"I": "5/2", "γ/2π_MHz/T": -3.975, "Q_barn": -0.176, "natural_abundance_percent": 11.22, "tests_on_radicals": {"with pure d spin": {"all_electron_a_in_HSE06_MHz": 241, "VASP's_error_percent": {"HSE06": 16, "r²SCAN": 58}}, "with s-like spin": {"all_electron_a_in_HSE06_MHz": -255, "VASP's_error_percent": {"HSE06": -12, "r²SCAN": -9, "PBEsol": -10}}, "VASP's_error_in_b_in_HSE06_percent": 0}}, "⁸⁹Y": {"I": "1/2", "γ/2π_MHz/T": -2.095, "natural_abundance_percent": 100.0, "tests_on_radicals": {"with pure d spin": "none", "with s-like spin": {"all_electron_a_in_HSE06_MHz": -782, "VASP's_error_percent": {"HSE06": 3, "r²SCAN": 4, "PBEsol": 3}}, "VASP's_error_in_b_in_HSE06_percent": 8}}, "¹³⁹La": {"I": "7/2", "γ/2π_MHz/T": 6.061, "Q_barn": 0.2, "natural_abundance_percent": 99.91, "tests_on_radicals": {"with pure d spin": "none", "with s-like spin": {"all_electron_a_in_HSE06_MHz": 2920, "VASP's_error_percent": {"HSE06": -8, "r²SCAN": -11, "PBEsol": -17}}, "VASP's_error_in_b_in_HSE06_percent": -2}}, "¹⁷O": {"I": "5/2", "γ/2π_MHz/T": -5.774, "Q_barn": -0.0256, "natural_abundance_percent": 0.038, "tests_on_radicals": {"with s-like spin": {"all_electron_a_in_HSE06_MHz": -275, "VASP's_error_percent": {"HSE06": 3, "r²SCAN": 15, "PBEsol": 6}}, "with pure p spin": {"all_electron_a_in_HSE06_MHz": -58.8, "VASP's_error_percent": {"HSE06": 5, "r²SCAN": 69, "PBEsol": 19}}, "VASP's_error_in_b_in_HSE06_percent": 2}}}, "about_the_shells": "No symmetry was imposed on the runs. The approximate point group has those of the crystal's operations that keep the nearby atoms within 0.07 Å (0.2 Å in a flexible network, if its bonds match), and the main spins and their couplings within 15%, in HSE06 or on a mesh if one was run. Spins and tensors are averaged over it, since the supercell and its k-point often have less symmetry than the defect. Where they split like nuclei by more than that, the group found is too low. A shell is the nuclei of one element that lie about as far from the defect's middle and whose principal values match within about 5% of the largest, by symmetry or by chance. Its values are their mean, and its place, neighbours and axis are those of one of them. Only the defect's own atoms, those with the most spin and the most strongly coupled are given, and none that lies nearly as close to the defect's image in the next cell. The values are for one frozen structure, whose spin can be gathered on fewer atoms than ESR finds. A real centre that hops or tunnels between like distortions shows their average, and one on another of the host's sites may differ.", "approximate_point_group": "Cs", "shells": [{"nucleus": "⁹¹Zr", "count": 1, "role": "the defect's own and the one with the most spin in HSE06", "place_Å": "0.00 -1.26 -1.52", "neighbours": "5 O at 2.06 to 2.13 Å", "spin_on_each_atom": {"HSE06": 0.177, "DD-PBE0": 0.175, "r²SCAN": 0.164, "PBEsol": 0.151}, "spin_in_its_sphere_in_HSE06": {"s": 0.011, "p": 0.003, "d": 0.083, "f": 0.001}, "axial_b_MHz": {"HSE06": -7.11, "DD-PBE0": -7.12, "r²SCAN": -6.47, "PBEsol": -6.48}, "principal_values_in_HSE06_MHz": [-14.3, 7.21, 6.84], "axis_of_b_in_HSE06": "0.00 0.94 -0.35", "quadrupole_coupling_eQVzz/h_MHz": {"HSE06": -49.3, "DD-PBE0": -49.2, "r²SCAN": -49.4, "PBEsol": -48.0}, "η_in_HSE06": 0.96}, {"nucleus": "⁸⁹Y", "count": 1, "role": "the defect's own", "place_Å": "0.00 1.26 1.52", "from_the_nearest_atom_with_the_most_spin_Å": 3.95, "neighbours": "6 O at 2.25 to 2.41 Å", "spin_on_each_atom": {"HSE06": 0.004, "DD-PBE0": 0.004, "r²SCAN": 0.004, "PBEsol": 0.005}, "spin_in_its_sphere_in_HSE06": {"s": 0.001, "p": 0.002, "d": 0.004, "f": 0.001}, "isotropic_a_MHz": {"HSE06": -6.25, "DD-PBE0": -6.34, "r²SCAN": -6.23, "PBEsol": -6.76}, "axial_b_MHz": {"HSE06": -0.24, "DD-PBE0": -0.25, "r²SCAN": -0.26, "PBEsol": -0.23}, "principal_values_in_HSE06_MHz": [-6.74, -6.07, -5.96], "axis_of_b_in_HSE06": "0.00 0.87 0.49"}, {"nucleus": "¹³⁹La", "count": 2, "place_Å": "-3.98 -0.95 -1.80", "from_the_nearest_atom_with_the_most_spin_Å": 4.0, "neighbours": "7 O at 2.38 to 2.68 Å", "spin_on_each_atom": {"HSE06": 0.005, "DD-PBE0": 0.005, "r²SCAN": 0.007, "PBEsol": 0.008}, "spin_in_its_sphere_in_HSE06": {"d": 0.003, "f": 0.001}, "isotropic_a_MHz": {"HSE06": 16.5, "DD-PBE0": 16.6, "r²SCAN": 15.2, "PBEsol": 16.2}, "axial_b_MHz": {"HSE06": 0.43, "DD-PBE0": 0.44, "r²SCAN": 0.46, "PBEsol": 0.4}, "principal_values_in_HSE06_MHz": [17.4, 16.5, 15.7]}, {"nucleus": "¹³⁹La", "count": 2, "place_Å": "-3.94 -5.53 1.31", "from_the_nearest_atom_with_the_most_spin_Å": 6.46, "neighbours": "7 O at 2.34 to 2.77 Å", "spin_on_each_atom": {"HSE06": 0.004, "DD-PBE0": 0.004, "r²SCAN": 0.005, "PBEsol": 0.006}, "spin_in_its_sphere_in_HSE06": {"d": 0.002, "f": 0.001}, "isotropic_a_MHz": {"HSE06": 16.1, "DD-PBE0": 16.3, "r²SCAN": 15.4, "PBEsol": 16.8}, "axial_b_MHz": {"HSE06": -0.28, "DD-PBE0": -0.28, "r²SCAN": -0.33, "PBEsol": -0.32}, "principal_values_in_HSE06_MHz": [16.4, 16.2, 15.5], "axis_of_b_in_HSE06": "0.30 0.23 0.93"}, {"nucleus": "¹³⁹La", "count": 2, "place_Å": "1.95 -4.30 -1.74", "from_the_nearest_atom_with_the_most_spin_Å": 3.62, "neighbours": "7 O at 2.37 to 2.97 Å", "spin_on_each_atom": {"HSE06": 0.059, "DD-PBE0": 0.06, "r²SCAN": 0.062, "PBEsol": 0.063}, "spin_in_its_sphere_in_HSE06": {"p": 0.002, "d": 0.025, "f": 0.008}, "isotropic_a_MHz": {"HSE06": -11.4, "DD-PBE0": -11.5, "r²SCAN": -9.87, "PBEsol": -4.17}, "axial_b_MHz": {"HSE06": 3.59, "DD-PBE0": 3.75, "r²SCAN": 3.65, "PBEsol": 3.91}, "principal_values_in_HSE06_MHz": [-15.9, -14.1, -4.27], "axis_of_b_in_HSE06": "0.83 -0.38 -0.40"}, {"nucleus": "¹⁷O", "count": 1, "place_Å": "0.00 0.78 -1.87", "from_the_nearest_atom_with_the_most_spin_Å": 2.06, "neighbours": "1 Zr at 2.06 Å and 3 La at 2.45 to 2.94 Å", "spin_on_each_atom": {"HSE06": 0.013, "DD-PBE0": 0.013, "r²SCAN": 0.013, "PBEsol": 0.014}, "spin_in_its_sphere_in_HSE06": {"s": 0.001, "p": 0.004}, "isotropic_a_MHz": {"HSE06": -12.3, "DD-PBE0": -12.2, "r²SCAN": -11.8, "PBEsol": -10.6}, "core's_part_of_a_in_HSE06_MHz": 0.51, "axial_b_MHz": {"HSE06": -1.29, "DD-PBE0": -1.31, "r²SCAN": -1.36, "PBEsol": -1.18}, "principal_values_in_HSE06_MHz": [-14.9, -11.1, -10.9], "axis_of_b_in_HSE06": "0.00 0.98 0.22", "quadrupole_coupling_eQVzz/h_MHz": {"HSE06": 0.84, "DD-PBE0": 0.84, "r²SCAN": 0.84, "PBEsol": 0.84}, "η_in_HSE06": 0.4}, {"nucleus": "¹⁷O", "count": 1, "place_Å": "0.00 -0.77 0.54", "from_the_nearest_atom_with_the_most_spin_Å": 2.12, "neighbours": "1 Zr at 2.12 Å, 1 Y at 2.25 Å and 2 La at 2.43 Å", "spin_on_each_atom": {"HSE06": 0.065, "DD-PBE0": 0.065, "r²SCAN": 0.061, "PBEsol": 0.057}, "spin_in_its_sphere_in_HSE06": {"s": 0.001, "p": 0.018}, "isotropic_a_MHz": {"HSE06": -3.95, "DD-PBE0": -3.81, "r²SCAN": -6.08, "PBEsol": -1.33}, "core's_part_of_a_in_HSE06_MHz": 3.21, "axial_b_MHz": {"HSE06": -4.53, "DD-PBE0": -4.55, "r²SCAN": -4.72, "PBEsol": -3.89}, "principal_values_in_HSE06_MHz": [-13.0, 0.62, 0.53], "axis_of_b_in_HSE06": "0.00 0.97 0.25", "quadrupole_coupling_eQVzz/h_MHz": {"HSE06": -0.54, "DD-PBE0": -0.53, "r²SCAN": -0.47, "PBEsol": -0.49}, "η_in_HSE06": 0.7}, {"nucleus": "¹³⁹La", "count": 2, "place_Å": "1.89 -2.10 1.30", "from_the_nearest_atom_with_the_most_spin_Å": 3.5, "neighbours": "7 O at 2.39 to 2.79 Å", "spin_on_each_atom": {"HSE06": 0.069, "DD-PBE0": 0.07, "r²SCAN": 0.071, "PBEsol": 0.07}, "spin_in_its_sphere_in_HSE06": {"p": 0.002, "d": 0.028, "f": 0.008}, "isotropic_a_MHz": {"HSE06": -3.77, "DD-PBE0": -3.75, "r²SCAN": -1.8, "PBEsol": 3.99}, "axial_b_MHz": {"HSE06": 3.71, "DD-PBE0": 3.91, "r²SCAN": 3.83, "PBEsol": 4.12}, "principal_values_in_HSE06_MHz": [-8.21, -6.74, 3.65], "axis_of_b_in_HSE06": "0.83 0.36 0.42"}], "agreement_between_methods": {"about": "Each is against HSE06. The overlap is 1 − Σ|s − s′|/Σ(|s| + |s′|) over all atoms, and is 1 where their spins are the same. The counts and the mean are over the shells above that have a principal value of 5 MHz or more in HSE06, and the mean is of the changes' sizes, in the principal value whose axis lies nearest to that of HSE06's largest. DD-PBE0 has nearly HSE06's share of exact exchange in this host, so their agreement is little test.", "DD-PBE0": {"overlap_of_the_atoms'_spins": 1.0, "shells_with_the_same_sign_of_a": "7 of 8", "same_strongest_shell": true, "mean_change_in_the_largest_principal_value_percent": 2}, "r²SCAN": {"overlap_of_the_atoms'_spins": 0.96, "shells_with_the_same_sign_of_a": "8 of 8", "same_strongest_shell": true, "mean_change_in_the_largest_principal_value_percent": 9}, "PBEsol": {"overlap_of_the_atoms'_spins": 0.92, "shells_with_the_same_sign_of_a": "7 of 8", "same_strongest_shell": false, "mean_change_in_the_largest_principal_value_percent": 23}}, "host_crystal": {"space_group": "P-3m1", "primitive_cell_Å": ["3.9352 0.0000 0.0000", "-1.9676 3.4080 0.0000", "0.0000 0.0000 6.1270"], "supercell_matrix": [[2, 4, 0], [2, -2, 0], [-1, -2, -2]], "nearest_image_Å": 13.6}, "run_times": ["a rough start in PBEsol or PBEsol+U, an HSE06 relaxation, and the couplings in HSE06 and then in the three other methods, in VASP (120 atoms): 22,384 s on 16 vCPUs (AMD EPYC)."]}